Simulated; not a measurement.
{"title": "Diffusion of Ge through TiSi₂, by Si vacancies", "series": ["Ge in silicides, on a non-metal's site", "Guests in TiSi₂, on the Si site"], "method": "Plane-wave PAW DFT in our DFT code, in a neutral periodic cell of the ideal crystal, of fixed size, at 0 K, with no zero-point energy or spin–orbit coupling. The learned potential PET-OMat-S 1.0 proposed starting structures, and gives none of the values. r²SCAN relaxed them with quicker settings: a 2×2×2 k-mesh, a smearing of 0.2 eV, coarser grids, larger cores for a host's late metals, and plane waves that fade out around 390 eV. r²SCAN's energies are single points at those structures, on a 6×6×5 mesh (interpolated from a coarser one) with that cutoff at 390 eV and a search for lower electronic and magnetic states, and are extrapolated from a smearing of 0.1 eV to none. PBEsol, RPBE and optB86b-vdW gave single points on the coarse mesh, with spin only where r²SCAN has moments and with those structures stretched to each one's own lattice, and take r²SCAN's correction for the mesh.", "search": "The potential found 27 forms and tried 84 paths between them. r²SCAN then made 18 relaxations, screened the saddles that could matter by single points, and made 18 climbing-image elastic bands, from bent starts. No saddle's vibrations were calculated. The search allows one vacancy, within 5.5 Å of the guest, and at most one host atom on a wrong site, so it leaves out clusters of vacancies. This is diffusion through the perfect lattice, while in a real film grain boundaries are often much faster.", "definitions": "The migration barrier is the highest saddle of the lowest path found on which the guest can travel without end, over the defect's lowest form. The pair has to travel as a whole, so the vacancy must also get round the guest, or leave it and come back. A binding energy is positive where the two attract. The activation energies are the highest saddle over the lone guest on its site, with and without the cost of making the vacancy, and hold at low temperature while few guests are paired. But where a vacancy costs less than the binding energy, most guests on these sites are paired in equilibrium, so the one with equilibrium vacancies counts from the pair, and equals the migration barrier. Clusters aren't allowed for. A guest that prefers another sort of site has to pay that difference too. A removed host atom goes to a reservoir at either of two limits. Each is where the host meets that pure element (hexagonal close-packed Ti; diamond-cubic Si) or, if that comes first, where the other element's vacancies cost nothing. Each method has its own limits, which are named as in r²SCAN. These are outer bounds, which ignore antisites, the host's other compounds and any that the guest would form. A relaxation volume is by how much the defect would swell the crystal at a fixed shape (which the bulk modulus also assumes), and directions are on the conventional cell's three axes.", "known_errors": "Against measurements, the main method's activation energies with equilibrium vacancies, taken at a pure element's chemical potential or midway between the two and not at these records' narrower limits, were 51% off on average (2.25 eV, and at worst 101% too high, for Mo in MoSi₂) for 10 cases in TiC, ZrC, NbC, NiAl, MoSi₂, TiSi₂, CoSi₂ and TiN, and 9 were too high. That misses our mark for the values. The other functionals erred alike. The cell's size and the search's limits explain a part. The rest, which wasn't tested, is probably that real samples are off stoichiometry, and diffuse by clusters of defects or along boundaries. So diffusion in a real film may be many decades faster. The barrier wasn't checked apart from the other terms. In tests, a final mesh 1.6 times as dense moved 9 barriers by 0.01 eV on average (0.4% of their size, and 0.03 eV at most), and 21 vacancies' formation energies by 0.03 eV on average (1.4% of their size, and 0.13 eV at most). Cells of twice the size moved 14 barriers by 0.09 eV on average (3.0% of their size, and 0.39 eV at most), and 12 vacancies' formation energies by 0.07 eV on average (2.3% of their size, and 0.29 eV at most). VASP in our DFT code's place moved 7 barriers by 0.01 eV on average (0.3% of their size, and 0.02 eV at most), and 4 vacancies' formation energies by 0.01 eV on average (0.3% of their size, and 0.02 eV at most). The search can miss a lower path or form. Of 53 routes that a test searched again, twice as hard and with other potentials, 4 ended with a saddle or a resting form over 0.1 eV lower, and 2 with one that much higher, by up to 23% of the barrier. Binding energies are less sure in proportion. The denser mesh moved 7 of them by 0.03 eV on average (9% of their size, and 0.06 eV at most), and the larger cells moved 10 by 0.04 eV (10%, and 0.14 eV at most).", "host": {"name": "TiSi₂", "structure": "the C54 phase", "space_group": "Fddd (70)", "r²SCAN lattice constants, Å": [4.779, 8.227, 8.523], "r²SCAN bulk modulus, GPa": 151, "supercell": "96 sites, at least 11.85 Å from their images", "formation energy, eV per atom": {"r²SCAN": -0.53, "PBEsol": -0.67, "RPBE": -0.52, "optB86b-vdW": -0.55}, "r²SCAN mean Bader charges, e": {"Ti": 1.25, "Si": -0.62}, "r²SCAN chemical potentials, in eV from the pure elements'": {"Ti-rich": {"Ti": 0.0, "Si": -0.79}, "Si-rich": {"Ti": -1.59, "Si": 0.0}}}, "values": {"migration barrier, eV": {"r²SCAN": 0.56, "PBEsol": 0.67, "RPBE": 0.58, "optB86b-vdW": 0.53}, "vacancy's formation energy, eV": {"against pure Si": {"r²SCAN": 2.46, "PBEsol": 2.91, "RPBE": 2.34, "optB86b-vdW": 2.54}, "Ti-rich": {"r²SCAN": 1.67, "PBEsol": 1.91, "RPBE": 1.56, "optB86b-vdW": 1.72}, "Si-rich": {"r²SCAN": 2.46, "PBEsol": 2.91, "RPBE": 2.34, "optB86b-vdW": 2.54}}, "activation energy with equilibrium vacancies, eV": {"Ti-rich": {"r²SCAN": 2.08, "PBEsol": 2.43, "RPBE": 2.0, "optB86b-vdW": 2.1}, "Si-rich": {"r²SCAN": 2.87, "PBEsol": 3.43, "RPBE": 2.77, "optB86b-vdW": 2.93}}, "binding energy of the lowest pair, eV": {"r²SCAN": 0.15, "PBEsol": 0.15, "RPBE": 0.15, "optB86b-vdW": 0.14}, "activation energy at a fixed concentration of vacancies, eV": {"r²SCAN": 0.41, "PBEsol": 0.52, "RPBE": 0.43, "optB86b-vdW": 0.39}, "r²SCAN binding energy of a pair 4.89 Å apart, partly with the quicker settings, eV": 0.0, "the path's highest hop that moves the guest": {"in which": "the guest moves 2.52 Å", "its top over the lowest pair, eV": {"r²SCAN": 0.37, "PBEsol": 0.51, "RPBE": 0.45, "optB86b-vdW": 0.4}}, "directions": "That barrier is for travel within the (0 0 1) plane or any equivalent. A vacancy that goes further than 5.5 Å from the guest wasn't tried, and might open more directions at that barrier.", "migration barrier in all three dimensions (an upper bound), eV": {"r²SCAN": 0.8, "PBEsol": 0.79, "RPBE": 0.74, "optB86b-vdW": 0.72}, "agreement": "r²SCAN, PBEsol, RPBE and optB86b-vdW put the migration barrier from 0.53 to 0.67 eV, a spread of 25% of r²SCAN's value."}, "rates": {"about": "Each is log₁₀ of a rate in s⁻¹, as ν exp(−E/kT) with that functional's energy. ν is 3.1 THz, the frequency in a sine-shaped well of the limiting hop's r²SCAN height, length and mass. That leaves out the entropy and the number of equivalent hops, which can add two or more decades, and an error of 0.1 eV is 0.75 decades at 400 °C.", "one pair's passages over the highest saddle": {"100 °C": {"r²SCAN": 5.0, "PBEsol": 3.5, "RPBE": 4.6, "optB86b-vdW": 5.4}, "400 °C": {"r²SCAN": 8.3, "PBEsol": 7.5, "RPBE": 8.1, "optB86b-vdW": 8.5}, "800 °C": {"r²SCAN": 9.9, "PBEsol": 9.4, "RPBE": 9.8, "optB86b-vdW": 10.0}}}, "the lowest form, in r²SCAN": {"form": "The guest is on a site of Si, 0.05 Å from its centre. Empty site: Si (2.5 Å from the guest).", "guest's nearest atoms' distances, Å": {"Ti": [2.57, 2.59, 2.71, 2.79, 2.8], "Si": [2.58, 2.69, 2.76, 2.85, 3.12, 3.13, 3.21, 3.23]}, "guest's Bader charge, e": -0.67, "guest's Bader volume, Å³": 18.6, "guest's moment, μB": 0.0, "relaxation volume, Å³": 2.1, "atoms around the guest (x y z from it, Å)": "Ti -1.26 -0.74 -2.11; Si -1.23 0.61 2.18; Ti 1.17 -0.74 2.19; Si -0.01 2.69 0.03; Ti 2.36 1.32 0.04; Si 2.35 -1.43 0.02; Ti -2.44 1.34 0.04; Ti -0.04 -2.80 0.03; Si -2.44 -1.46 0.03; Si -1.17 2.01 -2.08; Si 1.16 -2.01 -2.09; Si 1.17 2.05 2.18; Si -1.23 -2.07 2.16"}, "the highest saddle, in r²SCAN": {"on a hop in which": "an atom of Si moves 2.65 Å", "that atom's nearest atoms' distances, Å": {"Si": [2.3, 2.39], "Ti": [2.49, 2.52, 2.53, 2.73]}, "guest's nearest atoms' distances, Å": {"Si": [2.56, 2.58, 2.77, 2.79, 2.83, 3.17, 3.19, 3.2, 3.22], "Ti": [2.56, 2.56, 2.7, 2.74, 2.79]}, "guest's Bader charge, e": -0.65, "guest's Bader volume, Å³": 16.8, "guest's moment, μB": 0.0, "relaxation volume, Å³": 5.7, "atoms around the guest (x y z from it, Å)": "Si -1.21 0.65 2.16; Ti -1.19 -0.70 -2.16; Ti 1.22 -0.71 2.14; Si 1.22 0.64 -2.18; Ti 2.37 1.30 -0.02; Ti -2.37 1.38 0.00; Si -2.38 -1.42 -0.01; Si 0.08 2.78 0.01; Ti 0.00 -2.79 0.00; Si 2.42 -1.47 0.00; Si -1.19 -2.03 2.12; Si 1.20 -2.05 -2.13; Si -1.16 2.09 -2.13; Si 1.22 2.10 2.11"}, "path": {"about": "Energies here are r²SCAN's with the quicker settings, over form A, which is the lowest with the final ones. These hops can be repeated without end, and each round advances the guest by 2.39 Å along [1 0 0] on average.", "forms": {"A": {"energy, eV": 0.0, "form": "The guest is on a site of Si, 0.05 Å from its centre. Empty site: Si (2.5 Å from the guest)."}, "B": {"energy, eV": 0.03, "form": "The guest is on a site of Si, 0.14 Å from its centre. Empty site: Si (2.7 Å from the guest)."}, "C": {"energy, eV": 0.13, "form": "The guest is on a site of Si, 0.01 Å from its centre. Empty site: Si (4.8 Å from the guest)."}, "D": {"energy, eV": 0.14, "form": "The guest is on a site of Si, 0.03 Å from its centre. Empty site: Si (5.5 Å from the guest)."}, "E": {"energy, eV": 0.14, "form": "The guest is on a site of Si, 0.01 Å from its centre. Empty site: Si (4.8 Å from the guest)."}, "F": {"energy, eV": 0.06, "form": "The guest is on a site of Si, 0.13 Å from its centre. Empty site: Si (2.5 Å from the guest)."}}, "hops": [{"from": "B", "to": "C", "in which": "an atom of Si moves 2.62 Å", "top, eV": 0.42}, {"from": "C", "to": "D", "in which": "an atom of Si moves 2.55 Å", "top, eV": 0.39}, {"from": "D", "to": "E", "in which": "an atom of Si moves 2.65 Å", "top, eV": 0.54}, {"from": "E", "to": "F", "in which": "an atom of Si moves 2.61 Å", "top, eV": 0.45}, {"from": "F", "to": "E", "in which": "an atom of Si moves 2.61 Å", "top, eV": 0.45}, {"from": "E", "to": "D", "in which": "an atom of Si moves 2.65 Å", "top, eV": 0.54}, {"from": "D", "to": "C", "in which": "an atom of Si moves 2.55 Å", "top, eV": 0.39}, {"from": "C", "to": "B", "in which": "an atom of Si moves 2.62 Å", "top, eV": 0.42}, {"from": "B", "to": "B", "in which": "the guest moves 2.52 Å", "top, eV": 0.35}]}, "run_times": ["r²SCAN relaxation of the perfect supercell, in our DFT code (96 atoms): 31 s on 16 vCPUs (AMD EPYC).", "r²SCAN single points at the full cutoff, on the fine mesh with a search for lower electronic states, and on the coarse mesh, in our DFT code, 12 runs (95 to 96 atoms): 228 to 1,132 s each on 16 vCPUs (AMD EPYC, Intel Xeon).", "single points in PBEsol, RPBE, optB86b-vdW, in our DFT code, 4 runs (95 to 96 atoms): 45 to 869 s each on 8 vCPUs (AMD EPYC, Intel Xeon).", "relaxations of a reference crystal or molecule in each functional, in our DFT code, 8 runs (2 to 8 atoms): 5 to 85 s each on 8 vCPUs (AMD EPYC).", "a search for forms and paths with the learned potential PET-OMat-S 1.0, which only proposes structures (95 atoms): 229 s on 8 vCPUs (Intel Xeon).", "a stretch of the search for the lowest path, which is many r²SCAN relaxations and elastic bands, in our DFT code, 2 runs (95 atoms): 2,100 to 3,101 s each on 16 vCPUs (AMD EPYC, Intel Xeon).", "a search for single sites' forms with the learned potential PET-OMat-S 1.0, which only proposes structures, 2 runs (95 to 96 atoms): 33 to 204 s each on 4 vCPUs (AMD EPYC).", "r²SCAN relaxations of one site, in our DFT code, 2 runs (95 to 96 atoms): 62 to 213 s each on 8 vCPUs (AMD EPYC)."]}